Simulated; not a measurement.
{"series": "Capture at the levels of As_N–Sc_Ga in wurtzite GaN", "what_changes": "the charge", "about": "These values are gathered from the members' own records, and the series may have further members that aren't given here. A pair of members is compared in the methods that have both. The methods disagree on it if two put it in opposite orders, each by more than any stated margin, and it's otherwise too close to tell if one is within that margin. Signs are counted likewise. A percentage is null where the mean size is within the margin. Agreement between methods doesn't show that they're right.", "quantities": [{"quantity": "the level above the valence band, in eV", "methods_and_checks": ["DFT, in supercells of 120 to 224 sites, with the screened hybrid HSE06, r²SCAN with 1/ε∞ of exact exchange (DD-r²SCAN), the middle-range hybrid HISS and plain r²SCAN. Each has its own band edges and its own curves, along the line between the two charges' minima. A small v is a vacancy. HSE06's levels passed their lab check, missing 55 measured ones, mostly in Si, Ge and GaN, by 0.13 eV on average (10% of the gap), while HISS's and r²SCAN's failed it. HSE06's differences within a host missed by 0.14 eV, nearly their own mean size, its only three in oxides were about 0.4 eV too shallow, and no gate oxide or silicon nitride was checked."], "members": [{"member": "(+2/+1)", "note": "Its own record has further notes. It's outside the gap in r²SCAN.", "HSE06": 0.05, "DD-r²SCAN": 0.22, "HISS": 0.24, "r²SCAN": -0.3}, {"member": "(+1/0)", "note": "Its own record has further notes.", "HSE06": 0.51, "DD-r²SCAN": 0.7, "HISS": 0.78, "r²SCAN": 0.13}], "agreement": {"margin": 0.03, "all methods": {"on_each_member's_sign": {"agree": 1, "disagree": 1}, "on_each_pair's_order": {"agree": 1, "disagree": 0}}, "DD-r²SCAN against HSE06": {"on_each_member's_sign": {"agree": 2, "disagree": 0}, "on_each_pair's_order": {"agree": 1, "disagree": 0}, "mean_difference": 0.18, "mean_absolute_difference_as_percent_of_the_mean_size": 64.3, "mean_absolute_difference_in_changes_between_members_as_percent_of_their_mean_size": 4.3}, "HISS against HSE06": {"on_each_member's_sign": {"agree": 2, "disagree": 0}, "on_each_pair's_order": {"agree": 1, "disagree": 0}, "mean_difference": 0.23, "mean_absolute_difference_as_percent_of_the_mean_size": 82.1, "mean_absolute_difference_in_changes_between_members_as_percent_of_their_mean_size": 17.4}, "r²SCAN against HSE06": {"on_each_member's_sign": {"agree": 1, "disagree": 1}, "on_each_pair's_order": {"agree": 1, "disagree": 0}, "mean_difference": -0.365, "mean_absolute_difference_as_percent_of_the_mean_size": 130.4, "mean_absolute_difference_in_changes_between_members_as_percent_of_their_mean_size": 6.5}}}, {"quantity": "the mean of the two charges' relaxation energies, in eV", "methods_and_checks": ["DFT, in supercells of 120 to 224 sites, with the screened hybrid HSE06, r²SCAN with 1/ε∞ of exact exchange (DD-r²SCAN), the middle-range hybrid HISS and plain r²SCAN. Each has its own band edges and its own curves, along the line between the two charges' minima. A small v is a vacancy. These missed their lab check: 20 in HSE06, mostly in GaN, were too large by 0.17 eV on average (53% of their mean), as an offset and not a factor, though changes within a host were good to 28%."], "members": [{"member": "(+2/+1)", "note": "Its own record has further notes. r²SCAN's rests on an extended curve.", "HSE06": 0.45, "DD-r²SCAN": 0.46, "HISS": 0.55, "r²SCAN": 0.29}, {"member": "(+1/0)", "note": "Its own record has further notes. r²SCAN's rests on an extended curve.", "HSE06": 0.47, "DD-r²SCAN": 0.48, "HISS": 0.61, "r²SCAN": 0.34}], "agreement": {"margin": 0.03, "all methods": {"on_each_member's_sign": {"agree": 2, "disagree": 0}, "on_each_pair's_order": {"agree": 0, "disagree": 0, "too_close_to_tell": 1}}, "DD-r²SCAN against HSE06": {"on_each_member's_sign": {"agree": 2, "disagree": 0}, "on_each_pair's_order": {"agree": 0, "disagree": 0, "too_close_to_tell": 1}, "mean_difference": 0.01, "mean_absolute_difference_as_percent_of_the_mean_size": 2.2, "mean_absolute_difference_in_changes_between_members_as_percent_of_their_mean_size": null}, "HISS against HSE06": {"on_each_member's_sign": {"agree": 2, "disagree": 0}, "on_each_pair's_order": {"agree": 0, "disagree": 0, "too_close_to_tell": 1}, "mean_difference": 0.12, "mean_absolute_difference_as_percent_of_the_mean_size": 26.1, "mean_absolute_difference_in_changes_between_members_as_percent_of_their_mean_size": null}, "r²SCAN against HSE06": {"on_each_member's_sign": {"agree": 2, "disagree": 0}, "on_each_pair's_order": {"agree": 0, "disagree": 0, "too_close_to_tell": 1}, "mean_difference": -0.145, "mean_absolute_difference_as_percent_of_the_mean_size": 31.5, "mean_absolute_difference_in_changes_between_members_as_percent_of_their_mean_size": null}}}, {"quantity": "the classical barrier to capturing a hole, in eV, where the level is in the gap and the curves give one under 2.5", "methods_and_checks": ["DFT, in supercells of 120 to 224 sites, with the screened hybrid HSE06, r²SCAN with 1/ε∞ of exact exchange (DD-r²SCAN), the middle-range hybrid HISS and plain r²SCAN. Each has its own band edges and its own curves, along the line between the two charges' minima. A small v is a vacancy. These missed their lab check: half of 16 in HSE06 were 0.12 to 2.3 eV where the measured activation energy is under 0.09, so a high one doesn't show that the real capture is slow."], "members": [{"member": "(+2/+1)", "note": "Its own record has further notes.", "HSE06": 0.09, "DD-r²SCAN": 0.03, "HISS": 0.04}, {"member": "(+1/0)", "note": "Its own record has further notes. HSE06's, DD-r²SCAN's, HISS's and r²SCAN's rest on an extended curve.", "HSE06": 0.0, "DD-r²SCAN": 0.05, "HISS": 0.02, "r²SCAN": 0.03}], "agreement": {"margin": 0.03, "all methods": {"on_each_member's_sign": {"agree": 0, "disagree": 0, "too_close_to_tell": 2}, "on_each_pair's_order": {"agree": 0, "disagree": 0, "too_close_to_tell": 1}}, "DD-r²SCAN against HSE06": {"on_each_member's_sign": {"agree": 0, "disagree": 0, "too_close_to_tell": 2}, "on_each_pair's_order": {"agree": 0, "disagree": 0, "too_close_to_tell": 1}, "mean_difference": -0.005, "mean_absolute_difference_as_percent_of_the_mean_size": 122.2, "mean_absolute_difference_in_changes_between_members_as_percent_of_their_mean_size": 122.2}, "HISS against HSE06": {"on_each_member's_sign": {"agree": 1, "disagree": 0, "too_close_to_tell": 1}, "on_each_pair's_order": {"agree": 0, "disagree": 0, "too_close_to_tell": 1}, "mean_difference": -0.015, "mean_absolute_difference_as_percent_of_the_mean_size": 77.8, "mean_absolute_difference_in_changes_between_members_as_percent_of_their_mean_size": 77.8}}}]}